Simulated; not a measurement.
{"series": "Guests put into the same voids of amorphous W₂C, in which only the guest changes", "guest": "Ru", "host": "amorphous W₂C", "what": "One extra Ru atom, put in turn into each cell's roomiest void and the roomiest that lies 4.5 Å or more from that, and the lowest way that was found out of the place in which it comes to rest. That can be the site of a host atom, which it has pushed away. These are single hops, often uphill or with neighbours moving too, and not a path across the film.", "method": "Plane-wave PAW DFT in our DFT code, in neutral cells at the host's own lattice, with a Gaussian smearing of 0.1 eV and no vibrational terms. r²SCAN relaxed the atoms to about 0.025 eV/Å, and ran climbing-image elastic bands to 0.06, at the one k-point (¼, ¼, ¼) and without the program's default test that a top has only one unstable direction. Its energies are single points with a search for lower electronic states, on a shifted 2×2×2 mesh, with a smooth cutoff centred on 510 eV, and are extrapolated to no smearing. PBEsol and RPBE have the same structures, scaled to the host's volume in that functional, with no relaxation or search of their own, so a very low barrier can come out negative. They start from r²SCAN's state, or for a foreign guest from V to Ni afresh, with a moment on it.", "search": "The learned potential PET-MAD-S 1.6 let the guest fall, up to six times, to any lower state that it found within 2 Å or behind a barrier under 0.3 eV. It then pulled it in up to 16 directions until it rested in a well 2 Å or more away, and relaxed up to six of those paths. r²SCAN ran up to four of the lowest. From r²SCAN's start, another learned potential then made bands to up to 32 points around the guest, and r²SCAN ran up to three of the lowest. Where r²SCAN met a lower start, both searches proposed again from there, for up to six rounds in all. r²SCAN's lowest band from the last start that moves the guest 1.8 Å or more is given, with any that ends in a well preferred. In 1 of the voids a like guest's result pointed to a much lower path or site, so its path, or its whole structure with this guest in its place, was tried too, with more rounds from any lower start. In 3 of the voids a lower site or path from a second search for this guest was tried too, with more rounds from any lower start. Most other guests had no second search.", "definitions": "The solution energy is the cell's with the guest, less the host's and that of an atom of the guest's element. Where the host relaxed to a lower state once the guest was taken out, that state is the reference (host_settled_by_eV). The barrier is the path's top over its start, and the top over the element is the sum of those two. Any settling of the glass along the path counts in its top and end. An element's reference is its crystal, relaxed in each functional: hexagonal close-packed Ru. A rate is (kT/h) exp(−barrier/kT), with that prefactor assumed, for a guest that is already at the start. It ignores the hop back, and so is no rate of diffusion. Neighbours lie within 0.45 Å of the sum of the two covalent radii. Charges and volumes are Bader's, and are null where the program warned of unstable basins at or beside the guest, and for Be, whose charges proved erratic. Moments are Hirshfeld's, and in a host that is otherwise no magnet a small one on the cell alone may be an artefact. atoms_near lists those within 3.6 Å of the guest, by their x, y and z from it in Å. band is at the one k-point, and gives each image's distance of the guest from its start in Å, and its energy in eV. Of the other bands, an unfinished one was usually stopped as too high, so its top is no saddle, and one to no well ends under 0.05 eV below its top. band's_warnings are the program's own codes. estimated_change_at_a_relaxed_volume_eV comes from the pressures and the bulk modulus, and isn't included in any value.", "lab_check": "This missed its check. It rests on three loose measurements of Cu's activation energy, with a mark of 25% on average. The last probably includes the energy of solution, and our mean top over the element is 58% under it. We found no value that we could use for amorphous Ta–N, Ta–Si–N, Ti–Si–N, W–N or a carbide. In 32 scored cases in metallic glasses the same barrier was on average 53% off, and too low in all. So these single hops' barriers and rates shouldn't be taken for those of long-range diffusion. No solution energy was checked.", "known_errors": "Sites differ, so in nitrides and carbides a case's mean solution energy has a standard error of about 0.24 eV (34% of its typical size), and its mean barrier one of 0.23 eV (18%). In other hosts those are 0.16 eV (26%) and 0.18 eV (16%). A missed path leaves a barrier too high, and a missed site leaves a solution energy too high and usually its barrier too low. A settling of the glass that no run exposed counts as binding, and leaves a solution energy too low. The later rounds of the search lowered the first round's top by over 0.1 eV in 161 of 791 voids. In 5% of hops the motion across the top is chiefly the host's, so the barrier of the guest's own step may differ. In 15 cases, a search twice as hard from another seed moved 90 solution energies by a mean of 0.24 eV (31% of their mean size): 22 down and 14 up by over 0.1 eV, and at worst by 2.0. It moved 88 barriers by a mean of 0.29 eV (22% of their mean size): 22 down and 24 up by over 0.1 eV, and at worst by 2.5. It moved those 15 cases' mean barriers by a mean of 0.16 eV (12% of their mean size). Going from the one k-point to the mesh moved 1309 barriers of voids and vacancies by a mean of 0.05 eV (5% of their mean size), and a 3×3×3 mesh then moved 16 voids' barriers by a mean of 0.02 eV (1% of their mean size). VASP's r²SCAN, on the same structures, differed from 23 barriers by a mean of 0.005 eV (0.5% of their mean size). The test of a top's order left 13 voids' barriers unchanged, 12 of them in metallic glasses. Three more, in trial cells of nitrides, gave no comparison, as the repeat found a lower start. No larger cell was tried.", "the_host": {"cells": "3 periodic cells with no surface, chosen from four or five for a low energy and no strong Bragg peak, though so small a cell can be partly ordered or demixed. Learned potentials quenched them from the melt (NEP89, under 1 GPa, at about 200 and 800 K/ps). The learned PET-MAD-S 1.6 annealed each briefly and kept whichever of 510 or more local disturbances, swaps of unlike atoms among them, lowered it, and r²SCAN relaxed it to about zero stress. Such a glass can still settle further, and a deposited film can be more porous, less pure or crystalline.", "atoms_in_a_cell": {"C": 36, "W": 72}, "in_r²SCAN_without_spin": {"density_g_cm3": 16.52, "one_cell's_rough_bulk_modulus_GPa": 310, "states_at_the_Fermi_level_per_eV_and_atom": 0.44, "mean_Bader_charges_e": {"C": -1.6, "W": 0.8}}}, "over_the_voids": {"solution_energy_eV": {"count": 6, "mean": {"PBEsol": 0.19}, "r²SCAN's_range": [-0.46, 1.22], "r²SCAN's_standard_error": 0.28, "methods'_agreement_beyond_0.05_eV": {"on_each_member's_sign": {"agree": 6, "disagree": 0}, "on_each_pair's_order": {"agree": 14, "disagree": 0, "too_close_to_tell": 1}}}, "barrier_eV": {"count": 6, "mean": {"r²SCAN": 1.97, "PBEsol": 2.04, "RPBE": 1.9}, "r²SCAN's_range": [3.2], "r²SCAN's_standard_error": 0.44, "methods'_agreement_beyond_0.05_eV": {"on_each_member's_sign": {"agree": 6, "disagree": 0}, "on_each_pair's_order": {"agree": 14, "disagree": 0, "too_close_to_tell": 1}}}, "top_over_the_element_eV": {"count": 6, "mean": {"r²SCAN": 2.34, "PBEsol": 2.23, "RPBE": 2.27}, "r²SCAN's_range": [2.89], "r²SCAN's_standard_error": 0.26, "methods'_agreement_beyond_0.05_eV": {"on_each_member's_sign": {"agree": 6, "disagree": 0}, "on_each_pair's_order": {"agree": 12, "disagree": 0, "too_close_to_tell": 3}}}}, "voids": [{"cell": 1, "doubts": ["Some of these results are doubtful; see the notes after them."], "solution_energy_eV": {"r²SCAN": 1.02, "PBEsol": 0.81, "RPBE": 0.97}, "barrier_eV": {"r²SCAN": 1.45, "PBEsol": 1.53, "RPBE": 1.43}, "top_over_the_element_eV": {"r²SCAN": 2.47, "PBEsol": 2.34, "RPBE": 2.4}, "end_over_start_eV": {"r²SCAN": 1.32, "PBEsol": 1.4, "RPBE": 1.28}, "log10_of_the_hop's_rate_per_s": {"100 °C": {"r²SCAN": -6.7, "PBEsol": -7.8, "RPBE": -6.5, "spread": 1.3}, "400 °C": {"r²SCAN": 2.3, "PBEsol": 1.7, "RPBE": 2.4, "spread": 0.7}}, "host_settled_by_eV": {"r²SCAN": 0.63}, "in_r²SCAN": {"start's_distance_from_the_void_Å": 0.3, "at_the_start": {"neighbours": {"C": {"count": 3, "shortest_Å": 2.15, "mean_Å": 2.24}, "W": {"count": 10, "shortest_Å": 2.47, "mean_Å": 2.79}}, "charge_e": -0.28, "volume_Å³": 13.9, "moment_μB": 0.0, "atoms_near": "C 1.83 -1.13 -0.01; C -2.03 0.12 -0.84; C 0.93 2.16 0.20; W -0.48 0.06 -2.43; W 0.85 -1.66 1.80; W 2.34 0.69 0.87; W -1.61 2.06 0.03; W -2.04 -1.76 0.05; W -1.63 -0.28 2.22; W 0.32 1.94 2.15; W 0.87 -2.65 -1.04; W 1.29 2.06 -1.82; C 1.54 0.21 2.73; W 2.52 -0.56 -1.93; C -1.75 1.81 2.16; C -1.10 -2.48 2.02"}, "host_atoms_displaced_over_1_Å_at_the_start": {"C": 1}, "rise_in_the_cell's_pressure_on_insertion_GPa": 2.26, "estimated_change_at_a_relaxed_volume_eV": {"solution_energy": -0.06, "barrier": 0.01}, "at_the_top": {"neighbours": {"C": {"count": 3, "shortest_Å": 1.99, "mean_Å": 2.14}, "W": {"count": 9, "shortest_Å": 2.63, "mean_Å": 2.91}}, "charge_e": 0.08, "volume_Å³": 14.7, "moment_μB": 0.0, "atoms_near": "C -1.04 1.49 -0.82; C 0.40 -1.91 -0.67; C 0.20 -0.79 2.22; W -0.61 1.24 2.24; W 0.76 1.62 -2.06; W 2.38 -1.21 -0.71; C -2.34 -1.22 0.98; W 2.09 0.08 1.93; W -0.04 -1.16 -2.69; W -1.60 -2.51 -0.51; W -3.01 -0.17 -0.60; W 0.86 -2.65 1.30; C 3.06 0.52 0.15; W 0.06 3.12 0.16"}, "moving_most_across_the_top": "W, 3.1 Å from the guest", "at_the_end": {"neighbours": {"C": {"count": 4, "shortest_Å": 2.03, "mean_Å": 2.15}, "W": {"count": 12, "shortest_Å": 2.67, "mean_Å": 3.08}}, "charge_e": 0.28, "volume_Å³": 14.3, "moment_μB": 0.0}, "jump_Å": 2.67, "neighbours_left_behind": 7, "other_atoms_that_moved_over_1_Å": ["W 2.8", "C 1.2"], "band": [[0.0, 0.0], [0.3, 0.28], [0.7, 0.33], [1.3, 0.23], [1.4, 0.18], [1.6, 0.25], [2.0, 0.82], [2.1, 1.36], [2.2, 1.23], [2.2, 1.3], [2.7, 1.23]], "band's_warnings": ["neb_end_point"], "other_bands'_tops_eV": ["1.62", "2.06", "2.05 (unfinished)", "2.86 (unfinished)"], "moved_with_spin": false, "rise_in_the_cell's_pressure_from_start_to_top_GPa": -0.1}, "notes_on_the_results": {"doubts": ["The host settled by 0.6 eV around this guest, so its cell is no longer quite the one that other guests met."]}}, {"cell": 1, "doubts": ["Some of these results are doubtful; see the notes after them."], "solution_energy_eV": {"r²SCAN": 1.22, "PBEsol": 0.91, "RPBE": 1.12}, "barrier_eV": {"r²SCAN": 1.26, "PBEsol": 1.31, "RPBE": 1.21}, "top_over_the_element_eV": {"r²SCAN": 2.47, "PBEsol": 2.22, "RPBE": 2.33}, "end_over_start_eV": {"r²SCAN": 0.97, "PBEsol": 1.28, "RPBE": 0.96}, "log10_of_the_hop's_rate_per_s": {"100 °C": {"r²SCAN": -4.1, "PBEsol": -4.8, "RPBE": -3.4, "spread": 1.4}, "400 °C": {"r²SCAN": 3.7, "PBEsol": 3.4, "RPBE": 4.1, "spread": 0.7}}, "host_settled_by_eV": {"r²SCAN": 0.71}, "in_r²SCAN": {"start's_distance_from_the_void_Å": 1.0, "at_the_start": {"neighbours": {"C": {"count": 2, "shortest_Å": 2.09, "mean_Å": 2.13}, "W": {"count": 10, "shortest_Å": 2.48, "mean_Å": 2.77}}, "charge_e": -0.42, "volume_Å³": 14.6, "moment_μB": 0.0, "atoms_near": "C 1.26 -0.77 1.47; C -1.07 1.71 0.79; W -1.33 1.18 -1.72; W -0.68 -2.05 1.47; W 0.47 1.02 2.39; W 0.53 -1.32 -2.23; W 1.81 -2.12 -0.02; W -2.37 0.30 1.50; W 0.67 2.74 0.36; W -2.32 -1.22 -1.13; W 1.56 1.58 -1.91; W 2.98 0.31 0.89; C 2.66 2.07 -0.11; C -1.32 -0.63 -3.05; C -2.06 -2.82 0.20"}, "host_atoms_displaced_over_1_Å_at_the_start": {}, "rise_in_the_cell's_pressure_on_insertion_GPa": 1.92, "estimated_change_at_a_relaxed_volume_eV": {"solution_energy": -0.06, "barrier": -0.05}, "at_the_top": {"neighbours": {"C": {"count": 2, "shortest_Å": 2.03, "mean_Å": 2.14}, "W": {"count": 8, "shortest_Å": 2.59, "mean_Å": 2.73}}, "charge_e": -0.17, "volume_Å³": 14.6, "moment_μB": 0.0}, "moving_most_across_the_top": "W, 2.6 Å from the guest", "at_the_end": {"neighbours": {"C": {"count": 3, "shortest_Å": 1.99, "mean_Å": 2.11}, "W": {"count": 8, "shortest_Å": 2.62, "mean_Å": 2.81}}, "charge_e": 0.08, "volume_Å³": 14.5, "moment_μB": 0.0}, "jump_Å": 2.56, "neighbours_left_behind": 7, "other_atoms_that_moved_over_1_Å": ["W 2.1"], "band": [[0.0, 0.0], [0.1, 0.29], [0.3, 0.39], [0.8, 1.01], [1.2, 1.12], [1.3, 1.08], [1.4, 1.22], [1.5, 1.16], [1.6, 0.92], [1.9, 1.18], [2.6, 0.99]], "band's_warnings": ["neb_end_point"], "other_bands'_tops_eV": ["2.41", "4.22", "3.47 (unfinished)", "3.78 (unfinished)"], "moved_with_spin": false}, "notes_on_the_results": {"doubts": ["The host settled by 0.7 eV around this guest, so its cell is no longer quite the one that other guests met."]}}, {"cell": 2, "solution_energy_eV": {"PBEsol": 0.33, "RPBE": 0.59}, "barrier_eV": {"RPBE": 0.54}, "top_over_the_element_eV": {"PBEsol": 0.92, "RPBE": 1.14}, "end_over_start_eV": {"PBEsol": 0.48, "RPBE": 0.19}, "log10_of_the_hop's_rate_per_s": {"100 °C": {"r²SCAN": 5.0, "PBEsol": 5.0, "RPBE": 5.6, "spread": 0.6}, "400 °C": {"r²SCAN": 8.8, "PBEsol": 8.8, "RPBE": 9.1, "spread": 0.3}}, "in_r²SCAN": {"start's_distance_from_the_void_Å": 0.3, "at_the_start": {"neighbours": {"C": {"count": 2, "shortest_Å": 2.06, "mean_Å": 2.07}, "W": {"count": 10, "shortest_Å": 2.46, "mean_Å": 2.81}}, "charge_e": -0.33, "volume_Å³": 14.1, "moment_μB": 0.0, "atoms_near": "C 1.62 -1.00 0.79; C -1.59 -1.10 0.78; W -1.51 1.05 1.64; W 1.17 -1.77 -1.32; W 0.98 2.41 0.50; W -1.26 2.12 -1.03; W 0.13 -2.19 1.53; C -0.99 0.53 -2.52; W 1.11 1.36 -2.21; W 2.86 0.36 -0.14; W -1.83 -1.41 -1.81; W 1.59 0.20 2.54; W -3.48 -0.32 0.13"}, "host_atoms_displaced_over_1_Å_at_the_start": {"C": 2}, "rise_in_the_cell's_pressure_on_insertion_GPa": 1.85, "estimated_change_at_a_relaxed_volume_eV": {"solution_energy": -0.04, "barrier": 0.01}, "at_the_top": {"neighbours": {"C": {"count": 3, "shortest_Å": 2.05, "mean_Å": 2.15}, "W": {"count": 10, "shortest_Å": 2.47, "mean_Å": 2.96}}, "charge_e": 0.07, "volume_Å³": 14.4, "moment_μB": 0.0, "atoms_near": "C 0.21 1.53 -1.36; C -0.54 -0.26 2.01; C 0.92 -1.71 -1.25; W 2.38 -0.67 0.08; W -1.32 -1.68 -1.42; W -2.35 0.66 1.25; W 1.15 0.06 -2.51; C -2.74 0.12 -0.79; W -0.08 2.93 0.25; W -1.30 -2.20 1.73; W 1.29 -1.16 2.61; W -0.10 1.66 2.67; C 2.66 0.19 1.95; W -2.20 2.12 -1.36; W 2.25 2.31 -0.94; C -0.67 -0.83 -3.23; W 0.23 -3.50 -0.38"}, "moving_most_across_the_top": "C, 4.3 Å from the guest", "at_the_end": {"neighbours": {"C": {"count": 3, "shortest_Å": 2.08, "mean_Å": 2.15}, "W": {"count": 9, "shortest_Å": 2.45, "mean_Å": 2.92}}, "charge_e": 0.07, "volume_Å³": 14.5, "moment_μB": 0.0}, "jump_Å": 2.14, "neighbours_left_behind": 5, "other_atoms_that_moved_over_1_Å": ["W 2.0"], "band": [[0.0, 0.0], [0.4, 0.11], [0.9, 0.32], [1.2, 0.34], [1.4, 0.53], [1.7, 0.62], [1.9], [2.1, 0.58], [2.1, 0.38], [2.1, 0.25]], "other_bands'_tops_eV": ["2.77 (unfinished)", "2.89 (unfinished)", "3.08 (unfinished)", "3.11 (unfinished)", "3.15 (unfinished)", "3.57 (unfinished)"], "moved_with_spin": false, "rise_in_the_cell's_pressure_from_start_to_top_GPa": -0.27}}, {"cell": 2, "took_the_site_of_a_host_atom": "C", "solution_energy_eV": {"r²SCAN": -0.46, "PBEsol": -0.51}, "barrier_eV": {"r²SCAN": 3.16, "PBEsol": 3.22, "RPBE": 3.02}, "top_over_the_element_eV": {"r²SCAN": 2.7, "PBEsol": 2.7, "RPBE": 2.66}, "end_over_start_eV": {"r²SCAN": 2.9, "PBEsol": 3.14, "RPBE": 2.8}, "log10_of_the_hop's_rate_per_s": {"100 °C": {"r²SCAN": -29.7, "PBEsol": -30.5, "RPBE": -28.0, "spread": 2.5}, "400 °C": {"r²SCAN": -10.5, "PBEsol": -10.9, "RPBE": -9.5, "spread": 1.4}}, "in_r²SCAN": {"start's_distance_from_the_void_Å": 1.1, "at_the_start": {"neighbours": {"C": {"count": 2, "shortest_Å": 2.22, "mean_Å": 2.25}, "W": {"count": 10, "shortest_Å": 2.53, "mean_Å": 2.79}}, "charge_e": -0.47, "volume_Å³": 15.3, "moment_μB": 0.0, "atoms_near": "C -1.42 1.12 1.28; C 2.15 -0.34 0.67; W -2.33 0.66 -0.72; W 1.08 1.14 2.07; W 1.80 -1.36 -1.43; W -1.87 -0.84 1.85; W -0.91 -1.00 -2.45; W 1.24 -1.87 1.71; W -0.47 -2.81 -0.47; W 2.51 1.40 -0.39; W 0.20 1.91 -2.22; W -0.79 2.89 0.38; C 0.81 0.03 -3.01; C 1.29 2.88 0.74; C -0.77 -2.73 1.66"}, "host_atoms_displaced_over_1_Å_at_the_start": {"C": 5}, "rise_in_the_cell's_pressure_on_insertion_GPa": 2.26, "estimated_change_at_a_relaxed_volume_eV": {"solution_energy": -0.07, "barrier": -0.13}, "at_the_top": {"neighbours": {"C": {"count": 1, "shortest_Å": 1.97, "mean_Å": 1.97}, "W": {"count": 8, "shortest_Å": 2.43, "mean_Å": 2.69}}, "charge_e": -0.54, "volume_Å³": 16.2, "moment_μB": 0.0}, "moving_most_across_the_top": "the guest", "at_the_end": {"neighbours": {"C": {"count": 1, "shortest_Å": 1.97, "mean_Å": 1.97}, "W": {"count": 8, "shortest_Å": 2.43, "mean_Å": 2.73}}, "charge_e": -0.58, "volume_Å³": 16.6, "moment_μB": 0.0}, "jump_Å": 2.86, "neighbours_left_behind": 9, "other_atoms_that_moved_over_1_Å": ["C 2.2"], "band": [[0.0, 0.0], [0.4, 1.08], [1.2, 1.83], [1.3, 1.63], [1.1, 1.7], [1.0, 1.68], [1.4, 1.59], [1.4, 1.9], [1.6, 2.41], [2.5, 3.11], [2.9, 2.96]], "other_bands'_tops_eV": ["3.50 (unfinished)", "4.08 (unfinished)", "5.70 (unfinished)"], "proposed_paths_that_gave_no_band": 1, "moved_with_spin": false, "rise_in_the_cell's_pressure_from_start_to_top_GPa": 1.59}}, {"cell": 3, "solution_energy_eV": {"r²SCAN": -0.31, "PBEsol": -0.49, "RPBE": -0.29}, "barrier_eV": {"r²SCAN": 3.2, "PBEsol": 3.25, "RPBE": 3.01}, "top_over_the_element_eV": {"r²SCAN": 2.89, "PBEsol": 2.76, "RPBE": 2.72}, "end_over_start_eV": {"r²SCAN": 2.28, "PBEsol": 2.25, "RPBE": 2.18}, "log10_of_the_hop's_rate_per_s": {"100 °C": {"r²SCAN": -30.4, "PBEsol": -31.0, "RPBE": -27.8, "spread": 3.2}, "400 °C": {"r²SCAN": -10.8, "PBEsol": -11.2, "RPBE": -9.4, "spread": 1.8}}, "in_r²SCAN": {"start's_distance_from_the_void_Å": 0.2, "at_the_start": {"neighbours": {"C": {"count": 4, "shortest_Å": 2.05, "mean_Å": 2.24}, "W": {"count": 8, "shortest_Å": 2.55, "mean_Å": 2.74}}, "charge_e": -0.03, "volume_Å³": 13.4, "moment_μB": 0.0, "atoms_near": "C 1.33 0.59 1.45; C 1.00 0.31 -1.81; C -1.35 -1.29 -1.43; C -1.51 1.93 0.30; W -1.99 0.33 1.56; W -1.29 0.88 -2.06; W 0.68 -1.85 -1.77; W 0.20 -1.24 2.39; W -1.33 -2.40 0.36; W 2.48 -1.05 0.68; W 0.19 2.38 1.45; W 1.33 2.32 -1.54; W 3.10 -0.10 -1.74; W 2.94 1.91 0.78"}, "host_atoms_displaced_over_1_Å_at_the_start": {}, "rise_in_the_cell's_pressure_on_insertion_GPa": 2.26, "estimated_change_at_a_relaxed_volume_eV": {"solution_energy": -0.07, "barrier": -0.09}, "at_the_top": {"neighbours": {"C": {"count": 2, "shortest_Å": 1.93, "mean_Å": 2.02}, "W": {"count": 8, "shortest_Å": 2.36, "mean_Å": 2.82}}, "charge_e": -0.23, "volume_Å³": 15.5, "moment_μB": 0.0, "atoms_near": "C -1.89 0.01 -0.37; C 1.14 -1.53 0.92; W 0.49 0.20 2.30; W 1.00 0.26 -2.34; W -1.57 1.79 -1.36; W -2.00 -1.76 0.74; W 2.83 -0.31 0.33; W 1.35 2.67 -0.31; C 0.82 -1.85 -2.24; W -2.54 1.30 1.28; W -1.25 -1.45 -2.52; C 0.36 2.47 -2.05; C -1.05 0.54 -3.09"}, "moving_most_across_the_top": "the guest", "at_the_end": {"neighbours": {"C": {"count": 2, "shortest_Å": 2.1, "mean_Å": 2.21}, "W": {"count": 9, "shortest_Å": 2.42, "mean_Å": 2.83}}, "charge_e": -0.32, "volume_Å³": 15.4, "moment_μB": 0.0}, "jump_Å": 2.89, "neighbours_left_behind": 7, "other_atoms_that_moved_over_1_Å": ["W 1.8", "C 1.0"], "band": [[0.0, 0.0], [0.1, 0.18], [0.1, 0.1], [0.4, 0.46], [0.7, 1.31], [0.9, 2.08], [1.5, 2.76], [1.9, 3.2], [2.2, 3.21], [2.6, 2.79], [2.9, 2.17]], "other_bands'_tops_eV": ["3.42", "3.37 (unfinished)", "3.37 (unfinished)", "3.68 (unfinished)", "4.04 (unfinished)", "4.62 (unfinished)"], "moved_with_spin": false, "rise_in_the_cell's_pressure_from_start_to_top_GPa": 1.2}}, {"cell": 3, "took_the_site_of_a_host_atom": "W", "solution_energy_eV": {"r²SCAN": 0.26, "PBEsol": 0.11, "RPBE": 0.23}, "barrier_eV": {"r²SCAN": 2.19, "PBEsol": 2.34, "RPBE": 2.15}, "top_over_the_element_eV": {"r²SCAN": 2.45, "PBEsol": 2.45, "RPBE": 2.38}, "end_over_start_eV": {"r²SCAN": 1.29, "PBEsol": 1.5, "RPBE": 1.24}, "log10_of_the_hop's_rate_per_s": {"100 °C": {"r²SCAN": -16.7, "PBEsol": -18.7, "RPBE": -16.2, "spread": 2.5}, "400 °C": {"r²SCAN": -3.2, "PBEsol": -4.4, "RPBE": -3.0, "spread": 1.4}}, "in_r²SCAN": {"start's_distance_from_the_void_Å": 1.9, "at_the_start": {"neighbours": {"C": {"count": 3, "shortest_Å": 2.04, "mean_Å": 2.07}, "W": {"count": 11, "shortest_Å": 2.57, "mean_Å": 3.01}}, "charge_e": 0.1, "volume_Å³": 15.0, "moment_μB": 0.0, "atoms_near": "C -1.98 -0.13 -0.49; C -0.35 0.84 1.84; C 0.40 1.03 -1.81; W 1.78 -1.81 0.35; W -1.51 1.80 -1.31; W 2.27 0.15 -1.73; W -2.55 0.92 1.18; W 1.71 0.39 2.46; W 0.01 2.75 1.26; W -0.70 -0.96 2.84; W -0.10 -2.76 -1.47; W 1.46 2.68 -0.98; C 1.34 -1.65 2.42; W -2.61 -1.98 0.32; W -2.14 -0.84 -2.37; W 0.30 -0.30 -3.51"}, "host_atoms_displaced_over_1_Å_at_the_start": {"C": 6, "W": 2}, "rise_in_the_cell's_pressure_on_insertion_GPa": 2.87, "estimated_change_at_a_relaxed_volume_eV": {"solution_energy": -0.11, "barrier": -0.07}, "at_the_top": {"neighbours": {"C": {"count": 3, "shortest_Å": 2.03, "mean_Å": 2.2}, "W": {"count": 9, "shortest_Å": 2.49, "mean_Å": 2.89}}, "charge_e": 0.04, "volume_Å³": 14.5, "moment_μB": 0.0, "atoms_near": "C -1.26 0.93 -1.29; C 0.09 1.99 1.04; C 1.78 -0.43 1.41; W 2.31 -0.59 -0.70; W 0.09 0.36 2.47; W -2.37 -0.81 -0.60; C -2.49 0.26 1.24; W 0.35 -1.64 -2.36; W -2.01 2.07 0.29; W 2.19 1.64 1.50; W -0.53 -3.07 -0.17; C 1.51 -2.65 -0.80; W 1.10 -2.38 1.84; W -1.87 -1.57 2.10; C 0.91 2.21 -2.57"}, "moving_most_across_the_top": "W, 2.5 Å from the guest", "at_the_end": {"neighbours": {"C": {"count": 4, "shortest_Å": 2.07, "mean_Å": 2.19}, "W": {"count": 8, "shortest_Å": 2.72, "mean_Å": 2.87}}, "charge_e": 0.28, "volume_Å³": 14.6, "moment_μB": 0.0}, "jump_Å": 2.51, "neighbours_left_behind": 8, "other_atoms_that_moved_over_1_Å": ["W 2.2"], "band": [[0.0, 0.0], [0.6, 0.85], [1.2, 1.89], [1.6, 2.18], [1.7, 1.92], [1.8, 1.63], [1.8, 1.4], [1.9, 0.96], [1.9, 0.95], [2.2, 1.32], [2.5, 1.29]], "band's_warnings": ["neb_end_point"], "other_bands'_tops_eV": ["3.63", "4.36 (unfinished)", "4.73 (unfinished)", "4.95 (unfinished)"], "moved_with_spin": false, "rise_in_the_cell's_pressure_from_start_to_top_GPa": 0.81}}], "run_times": ["a search for paths on the learned potential PET-MAD-S 1.6 (109 atoms): 7,975 s on 16 vCPUs (AMD EPYC).", "r²SCAN relaxations and elastic bands in our DFT code, for a guest in a void, 18 runs (109 atoms): 31 to 96 s each on one H200.", "searches for saddles and their ends with a learned potential, and not DFT, 11 runs (109 atoms): 13 to 121 s each on one shared H100.", "a search for paths on the learned potential PET-MAD-S 1.6, 7 runs (109 atoms): 1,170 to 2,755 s each on 4 vCPUs (AMD EPYC).", "searches for lower electronic states, and single points in r²SCAN, PBEsol and RPBE, in our DFT code, 8 runs (108 to 109 atoms): 27 to 95 s each on one H200.", "r²SCAN relaxations and elastic bands in our DFT code, for a guest in a void, 10 runs (109 atoms): 14 to 86 s each on one H100.", "searches for lower electronic states, and single points in r²SCAN, PBEsol and RPBE, in our DFT code, 3 runs (109 atoms): 80 to 83 s each on one H100.", "r²SCAN relaxation of an element's crystal in our DFT code (2 atoms): 12 s on 8 vCPUs (AMD EPYC).", "PBEsol relaxation of an element's crystal in our DFT code (2 atoms): 9 s on 8 vCPUs (AMD EPYC).", "RPBE relaxation of an element's crystal in our DFT code (2 atoms): 8 s on 8 vCPUs (AMD EPYC)."]}